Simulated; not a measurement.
{"material": "amorphous SiO₂/largely crystalline HfO₂ with an oxide layer of 50% Ga and 50% Sc", "family": "dipole layers between amorphous silica and largely crystalline hafnia", "design": {"dopant": "Ga", "codopant": "Sc", "share": 50}, "added_cations_1e14_per_cm2": {"Ga": 3.63, "Sc": 3.63}, "method": "Learned potentials made this structure. NEP89 quenched the two films, and PET-MAD relaxed them, and then, with every mass set to 25 u, melted the middle of the stack at 5000 K, held it at 3200 K for 4.5 ps, cooled it to 1400 K in 9 ps and then to 100 K, and relaxed it. r²SCAN at 500 eV (PAW, Γ point, dipole correction) then relaxed it for up to 12 steps, towards 0.12 eV/Å. Atoms tagged 0 stayed where the potentials put them, and those tagged 2 moved as one body. The undoped stacks' and crystalline oxides' values were calculated beforehand in the DFT code, with the same PAW files. A threshold shift is the vacuum step of a blank, which is the same stack with a layer of HfO₂, less this stack's.", "check_against_measurements": "This method missed its check: for six elements, differences between mean shifts were 0.32 V off, where 0.25 was allowed and predicting no change gives 0.44. That supports a large change's direction, and not its size. The other quantities are unchecked. No measured shift was compared for Ga. Measured with Sc alone, in other stacks: −0.05 V for a whole film of its oxide, with fixed charge taken out (Adachi et al., ECS Transactions 11(4), 157, 2007).", "limits": "There is no silicon channel, gate metal or fixed charge, and the layer was put at the interface by hand. The potentials have no explicit long-range electrostatics. PET-MAD's energies favour large dipoles more than r²SCAN's do, so it probably exaggerates differences between layers. The slab's free faces can set its gap. The melt's height is fixed by an assumed volume for each oxide, which the added thickness mostly repeats.", "note": "This is one small glass. Its step scatters from glass to glass by 0.6 to 1.2 V, depending on the layer, so only the mean of many is a prediction. A state's shares are as the DFT code divides it among the atoms, and another division would give other shares.", "zero_of_the_shifts": "The blank only adds HfO₂ to HfO₂, which should shift nothing, yet its vacuum step lies 0.26 ± 0.05 V from that of the stack with no layer, for an unknown cause. So the zero of these shifts is unsure by about that much, and those from the blank were mostly more negative than the measured ones. This layer's mean shift is negative from the blank and positive from the stack with no layer, so the calculation doesn't show which way it moves a threshold.", "threshold_shift_of_all_cells_V": {"mean": -0.052, "standard_error": 0.061, "cells": 126, "mean_from_the_stack_with_no_layer": 0.207}, "r2SCAN": {"vacuum_step_hafnia_less_silica_eV": -1.425, "slab_gap_eV": 4.023, "highest_filled_state_shares": {"Si": 0.01, "O": 0.94, "Hf": 0.01, "Ga": 0.02, "Sc": 0.02}, "lowest_empty_state_shares": {"Si": 0.04, "O": 0.41, "Hf": 0.04, "Ga": 0.12, "Sc": 0.39}, "threshold_shift_V": -0.202, "largest_force_left_eV_per_angstrom": 0.097, "dopants": {"Ga": {"effective_coordination_number": 4.07, "oxygen_bond_angstrom": 1.855, "share_of_its_oxygens_on_Si": 0.6, "share_of_its_oxygens_on_Hf": 0.27}, "Sc": {"effective_coordination_number": 4.79, "oxygen_bond_angstrom": 2.071, "share_of_its_oxygens_on_Si": 0.6, "share_of_its_oxygens_on_Hf": 0.4}}, "Si_O_Si_bridges": 40, "oxygens_on_one_Si": 17, "O_O_bonds": 0}, "structure_from_the_learned_potentials": {"cell_angstrom": [10.5, 10.5, 29.0], "elements": "Si Si O O Si O O Si O Si Si Si O O O O Si Si O O O O Si O O O O O Si O Si O O O O O Si O Si O Si O O O O O O O O O Si O Si Si Si Si O Si O O O O O Si Si O O O O O O Si O O O O O O Hf O O O O O Hf O O Hf O Hf O O Hf O O O Hf Hf O Hf Hf O O Hf O O O O Hf Hf O Hf Hf Hf O O O O Hf O O O O O O O Hf O Hf Hf O O Hf O O O O Hf Hf Hf O Hf O O Ga Sc O O Sc O Ga O O Ga O Sc O O Sc O O Ga O O", "tags": "10011110111001011101001010100101101010011100011111101000111000010011101011221221211222222111112112122221121222212121111222111111212221212121112211111111111111111111", "positions_angstrom": [[7.415, 2.579, 11.56], [10.06, 7.42, 6.501], [2.42, 7.739, 7.639], [3.866, 7.495, 9.55], [10.175, 9.626, 14.274], [0.56, 3.41, 9.652], [6.262, 6.166, 9.693], [6.4, 3.985, 7.047], [5.205, 9.607, 10.75], [2.413, 1.845, 12.051], [5.368, 2.419, 16.1], [7.18, 6.887, 6.194], [9.618, 8.591, 7.553], [3.245, 3.215, 12.265], [2.889, 2.609, 8.563], [0.64, 9.744, 10.284], [10.494, 3.23, 11.16], [7.354, 4.971, 9.754], [6.654, 5.325, 6.105], [0.182, 4.695, 11.878], [2.307, 5.9, 5.844], [6.117, 7.909, 5.464], [4.737, 6.297, 10.212], [0.992, 3.598, 7.037], [4.163, 4.764, 10.075], [8.722, 7.001, 5.635], [0.221, 7.336, 11.199], [6.251, 1.048, 8.611], [8.091, 9.01, 7.917], [2.732, 0.886, 13.307], [3.432, 8.661, 8.489], [2.536, 1.05, 10.632], [10.448, 0.606, 14.883], [0.709, 1.144, 8.485], [6.768, 3.784, 10.687], [4.889, 4.062, 7.617], [9.807, 6.073, 11.655], [2.571, 5.163, 8.318], [4.986, 8.916, 6.089], [2.635, 8.663, 11.342], [1.652, 0.251, 9.513], [8.655, 9.29, 13.842], [0.806, 8.001, 5.597], [0.138, 6.085, 7.262], [6.625, 2.439, 6.466], [4.944, 7.901, 15.606], [6.878, 1.105, 11.11], [4.691, 5.75, 14.631], [8.995, 2.671, 11.186], [8.677, 5.653, 10.518], [4.238, 8.575, 11.741], [2.778, 10.134, 8.482], [1.024, 8.734, 11.518], [1.266, 2.675, 8.372], [3.678, 4.028, 8.683], [6.469, 0.862, 6.986], [4.742, 6.965, 11.703], [5.891, 6.52, 15.613], [7.1, 2.893, 13.108], [7.447, 4.266, 8.246], [7.717, 10.283, 6.93], [4.834, 8.659, 7.695], [3.55, 8.438, 5.402], [6.428, 0.028, 9.975], [1.484, 5.181, 7.092], [7.299, 7.582, 7.68], [0.818, 2.216, 12.087], [7.603, 9.5, 9.424], [0.649, 9.29, 12.992], [5.354, 0.035, 6.061], [7.166, 5.839, 14.666], [2.321, 7.546, 6.024], [10.335, 8.34, 15.408], [5.152, 2.709, 17.726], [3.703, 4.313, 23.547], [6.148, 7.808, 23.594], [0.264, 9.65, 17.734], [6.468, 6.056, 21.782], [7.585, 0.808, 22.062], [2.547, 4.331, 19.912], [3.747, 6.052, 21.586], [10.361, 7.536, 18.923], [2.694, 7.819, 20.046], [9.002, 9.555, 21.585], [7.586, 4.307, 22.068], [8.956, 7.808, 23.543], [3.702, 0.808, 23.537], [2.337, 7.805, 22.064], [6.144, 0.803, 23.587], [1.332, 4.369, 17.866], [5.394, 9.441, 17.894], [10.349, 4.345, 19.187], [9.42, 9.505, 19.336], [2.401, 6.125, 17.945], [8.95, 0.81, 23.539], [7.886, 0.805, 19.923], [1.106, 7.827, 17.041], [10.25, 6.055, 23.171], [7.955, 7.82, 19.908], [2.337, 4.307, 22.068], [5.002, 9.554, 23.166], [6.467, 2.558, 21.78], [1.222, 9.556, 21.784], [6.622, 4.306, 18.146], [5.718, 0.844, 16.185], [6.147, 4.303, 23.598], [5.631, 5.9, 17.161], [8.996, 2.561, 21.586], [4.999, 6.054, 23.174], [2.334, 0.808, 22.066], [3.746, 2.564, 21.587], [9.207, 6.041, 19.545], [7.588, 7.805, 22.068], [3.901, 2.639, 19.45], [1.218, 6.055, 21.777], [10.408, 0.868, 19.51], [1.471, 3.275, 14.935], [5.106, 0.849, 19.561], [9.173, 2.481, 19.409], [8.954, 4.313, 23.544], [3.75, 9.553, 21.581], [1.217, 2.556, 21.777], [2.611, 0.806, 19.83], [5.164, 7.553, 19.436], [2.616, 0.652, 16.279], [7.852, 4.218, 19.934], [1.504, 0.747, 18.061], [7.743, 2.476, 18.008], [10.249, 9.555, 23.173], [3.72, 6.105, 19.49], [0.898, 7.804, 23.594], [0.893, 0.808, 23.595], [4.999, 2.556, 23.173], [2.509, 2.716, 17.99], [0.897, 4.304, 23.594], [7.916, 5.944, 18.079], [3.706, 7.806, 23.536], [4.012, 9.4, 19.509], [10.248, 2.556, 23.171], [6.767, 7.786, 18.135], [6.574, 3.502, 15.923], [6.578, 0.692, 18.218], [6.473, 9.554, 21.774], [8.996, 6.058, 21.585], [10.298, 2.322, 15.476], [0.427, 5.155, 14.438], [2.198, 5.95, 13.881], [0.468, 5.715, 16.411], [3.484, 4.388, 13.81], [7.92, 9.592, 18.019], [2.596, 1.746, 14.869], [4.175, 8.766, 13.337], [5.094, 4.453, 19.474], [7.557, 4.035, 14.431], [2.767, 9.374, 17.965], [4.028, 9.566, 16.26], [7.206, 7.647, 16.179], [4.154, 2.83, 15.115], [8.517, 7.546, 14.678], [2.474, 8.229, 15.683], [0.085, 2.396, 17.323], [3.505, 7.335, 14.374], [9.449, 6.304, 13.249], [9.348, 3.73, 14.789]]}, "structure_after_r2SCAN": {"cell_angstrom": [10.5, 10.5, 29.0], "elements": "Si Si O O Si O O Si O Si Si Si O O O O Si Si O O O O Si O O O O O Si O Si O O O O O Si O Si O Si O O O O O O O O O Si O Si Si Si Si O Si O O O O O Si Si O O O O O O Si O O O O O O Hf O O O O O Hf O O Hf O Hf O O Hf O O O Hf Hf O Hf Hf O O Hf O O O O Hf Hf O Hf Hf Hf O O O O Hf O O O O O O O Hf O Hf Hf O O Hf O O O O Hf Hf Hf O Hf O O Ga Sc O O Sc O Ga O O Ga O Sc O O Sc O O Ga O O", "tags": "10011110111001011101001010100101101010011100011111101000111000010011101011221221211222222111112112122221121222212121111222111111212221212121112211111111111111111111", "positions_angstrom": [[7.432, 2.553, 11.481], [10.06, 7.42, 6.501], [2.42, 7.739, 7.639], [3.858, 7.5, 9.55], [10.138, 9.556, 14.111], [0.577, 3.409, 9.642], [6.285, 6.182, 9.682], [6.4, 3.985, 7.047], [5.233, 9.616, 10.74], [2.392, 1.767, 11.97], [5.551, 2.269, 15.766], [7.18, 6.887, 6.194], [9.618, 8.591, 7.553], [3.238, 3.128, 12.045], [2.889, 2.609, 8.563], [0.686, 9.603, 10.175], [10.505, 3.174, 11.132], [7.364, 4.977, 9.732], [6.654, 5.325, 6.105], [0.207, 4.632, 11.841], [2.307, 5.9, 5.844], [6.117, 7.909, 5.464], [4.756, 6.319, 10.193], [0.992, 3.598, 7.037], [4.18, 4.787, 10.064], [8.722, 7.001, 5.635], [0.38, 7.213, 11.09], [6.251, 1.048, 8.611], [8.091, 9.01, 7.917], [2.764, 0.832, 13.212], [3.432, 8.661, 8.489], [2.497, 0.973, 10.576], [10.455, 0.515, 14.722], [0.709, 1.144, 8.485], [6.776, 3.8, 10.674], [4.889, 4.062, 7.617], [9.875, 6.025, 11.542], [2.571, 5.163, 8.318], [4.986, 8.916, 6.089], [2.716, 8.652, 11.436], [1.621, 0.204, 9.464], [8.619, 9.273, 13.636], [0.806, 8.001, 5.597], [0.138, 6.085, 7.262], [6.625, 2.439, 6.466], [4.646, 7.467, 15.653], [6.897, 1.087, 11.068], [4.919, 5.621, 14.223], [9.003, 2.644, 11.088], [8.731, 5.632, 10.425], [4.332, 8.605, 11.769], [2.778, 10.134, 8.482], [1.094, 8.649, 11.441], [1.266, 2.675, 8.372], [3.678, 4.028, 8.683], [6.469, 0.862, 6.986], [4.805, 6.992, 11.681], [5.892, 6.34, 15.402], [7.122, 2.808, 13.025], [7.447, 4.266, 8.246], [7.717, 10.283, 6.93], [4.834, 8.659, 7.695], [3.55, 8.438, 5.402], [6.442, 0.017, 9.951], [1.484, 5.181, 7.092], [7.299, 7.582, 7.68], [0.798, 2.145, 12.068], [7.621, 9.492, 9.422], [0.62, 9.231, 12.851], [5.354, 0.035, 6.061], [7.31, 5.718, 14.574], [2.321, 7.546, 6.024], [10.256, 8.247, 15.202], [5.331, 2.492, 17.391], [3.981, 4.108, 23.15], [6.426, 7.602, 23.198], [0.36, 9.544, 17.384], [6.746, 5.85, 21.386], [7.863, 0.602, 21.666], [2.798, 4.168, 19.505], [4.025, 5.847, 21.189], [10.576, 7.402, 18.596], [2.938, 7.58, 19.64], [9.28, 9.35, 21.189], [7.863, 4.101, 21.672], [9.234, 7.602, 23.146], [3.98, 0.603, 23.141], [2.614, 7.599, 21.667], [6.421, 0.598, 23.19], [1.579, 4.207, 17.477], [5.509, 9.308, 17.506], [10.592, 4.215, 18.797], [9.57, 9.368, 18.991], [2.665, 5.907, 17.514], [9.228, 0.604, 23.142], [8.139, 0.579, 19.514], [1.217, 7.743, 16.723], [10.528, 5.85, 22.775], [8.175, 7.638, 19.539], [2.614, 4.101, 21.672], [5.279, 9.348, 22.769], [6.745, 2.352, 21.383], [1.5, 9.351, 21.388], [6.84, 4.107, 17.822], [5.903, 0.7, 15.77], [6.425, 4.097, 23.201], [5.722, 5.652, 16.94], [9.273, 2.355, 21.189], [5.277, 5.849, 22.777], [2.611, 0.602, 21.67], [4.024, 2.358, 21.191], [9.426, 5.88, 19.127], [7.866, 7.6, 21.671], [4.121, 2.44, 19.082], [1.495, 5.85, 21.38], [10.649, 0.677, 19.261], [1.579, 3.221, 14.992], [5.348, 0.672, 19.225], [9.433, 2.302, 18.992], [9.232, 4.108, 23.147], [4.027, 9.348, 21.185], [1.494, 2.351, 21.38], [2.864, 0.562, 19.462], [5.394, 7.414, 19.115], [2.805, 0.503, 16.025], [8.126, 4.044, 19.528], [1.67, 0.55, 17.775], [7.936, 2.269, 17.651], [10.527, 9.35, 22.776], [4.0, 5.896, 19.048], [1.176, 7.598, 23.197], [1.17, 0.602, 23.199], [5.276, 2.351, 22.776], [2.665, 2.499, 17.674], [1.175, 4.098, 23.197], [8.087, 5.822, 17.663], [3.984, 7.601, 23.14], [4.166, 9.214, 19.104], [10.525, 2.351, 22.774], [6.914, 7.641, 17.819], [6.743, 3.371, 15.689], [6.749, 0.503, 17.838], [6.75, 9.349, 21.378], [9.274, 5.852, 21.189], [10.374, 2.214, 15.303], [0.488, 5.101, 14.251], [2.317, 5.799, 13.673], [0.56, 5.674, 16.155], [3.675, 4.307, 13.521], [8.062, 9.385, 17.64], [2.726, 1.735, 14.757], [4.383, 8.752, 13.383], [5.347, 4.208, 19.174], [7.711, 3.98, 14.247], [2.85, 9.138, 17.594], [4.128, 9.411, 15.823], [6.997, 7.643, 15.8], [4.312, 2.764, 14.842], [8.473, 7.512, 14.446], [2.373, 8.274, 15.22], [0.176, 2.183, 17.135], [3.492, 7.194, 14.182], [9.481, 6.278, 13.104], [9.492, 3.635, 14.57]]}, "run_times": ["melt and quench of 2 cells with the learned potential PET-MAD, 64 runs (164 atoms): 2,582 to 6,351 s each on 4 vCPUs (AMD EPYC, Intel Xeon).", "r²SCAN relaxation, 127 runs (164 atoms): 113 to 1,102 s each on 16 vCPUs (AMD EPYC, Intel Xeon).", "HSE06 single point, 4 runs (164 atoms): 692 to 893 s each on 16 vCPUs (AMD EPYC, Intel Xeon)."]}